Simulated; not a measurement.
{"formula": "Tl3LaNp2S6", "space_group": "C2/m", "property": "orbital make-up of the electronic states", "method": {"name": "r²SCAN+rVV10, with Löwdin's projections of the states", "program": "our DFT code", "known_error": "In our tests on 61 crystals, our DFT code and VASP agreed within 0.05 eV on a centre and 1 point on a share nine times in ten, but another choice of orbitals often changes a share by 10 to 60% of itself, and typically moves a centre by 0.1 eV, or by 0.3 for an early metal's d and 0.7 for a metal's p."}, "notes": ["Our DFT code projects the states on free atoms' orbitals, made orthogonal by Löwdin's method, and our own script averages over energy, so counts and shares are approximate.", "A shell's centre is the mean energy of the middle 80% of its filled states, over all its element's atoms, and its marks are the means around their 10% and 90% points. Its count includes its share of the bonds, so a formally empty shell has one too.", "Energies are from the valence-band top, and states are counted down to −12 eV, or −17 for Tl 6s, Tl 6p, La 5d, Np 6d and S 3p. A shell may have gaps between its marks, so its centre is a mean and needn't be a level. Weight in a distant band can pull a mark far out, and the centre too.", "In reality the 5f states of Np are much changed by spin–orbit coupling and by correlation, which are left out, so their figures are only a rough guide.", "The shares of the highest filled and the lowest empty state are means over any states that are degenerate with them. Those within 0.3 eV can differ, since a flatter band nearby can outweigh that state.", "The rest of the states lies in shells that aren't named, such as most elements' outer s, or in no orbital, as between the atoms. Most metals' empty p shells aren't projected on, so their neighbours' counts and shares take in part of that weight.", "The d shells of La and Np are wide enough to take in part of the neighbours' states, so their weight in the filled states can be too high.", "The f shell of La is empty in the free atom, so its count is mixed in from other states, and its weight in the filled states depends much on the projection.", "r²SCAN puts the empty f levels of La too low, so their share of the lowest empty states can be too high.", "These states are calculated without spin–orbit coupling, which would split Tl 6p.", "The remaining notes are on the crystal's structure and ground state.", "A partly filled 5f shell has several states in r²SCAN, and a calculation can end in one that is up to 0.1 eV per atom above the lowest, with another gap and another ranking of the magnetic orders.", "The ground state's moments on neptunium are the spins alone, without the orbital moments that spin–orbit coupling brings. The real moments on neptunium, and their order, may be quite different, or they may vanish.", "r²SCAN puts the filled 5f levels of neptunium too high and the empty ones too low, so the real gap may be much wider than r²SCAN's.", "With spin–orbit coupling a gap in r²SCAN+rVV10 is usually too narrow, so it needn't be nearer the real one than the gap without.", "r²SCAN+rVV10 can choose the wrong magnetic order, or give one to a crystal that really has none."], "values": {"filled_shells": {"Tl 6s": {"electrons_per_atom": 1.9, "centre_eV": -5.02, "lower_mark_eV": -6.5, "upper_mark_eV": -1.8}, "Tl 6p": {"electrons_per_atom": 0.9, "centre_eV": null, "lower_mark_eV": null, "upper_mark_eV": -2.3}, "La 5d": {"electrons_per_atom": 1.7, "centre_eV": null, "lower_mark_eV": null, "upper_mark_eV": -1.5}, "La 4f": {"electrons_per_atom": 0.2, "centre_eV": -2.3, "lower_mark_eV": -3.8, "upper_mark_eV": -0.5}, "Np 6d": {"electrons_per_atom": 1.9, "centre_eV": null, "lower_mark_eV": null, "upper_mark_eV": -2.1}, "Np 5f": {"electrons_per_atom": 4.2, "centre_eV": -0.48, "lower_mark_eV": -2.0, "upper_mark_eV": -0.1}, "S 3p": {"electrons_per_atom": 4.6, "centre_eV": -3.02, "lower_mark_eV": -4.5, "upper_mark_eV": -1.9}}, "shares_within_0.3_eV_of_the_valence_band_top_percent": {"Np 5f": 80, "S 3p": 11, "La 5d": 3, "Np 6d": 2, "Tl 6p": 2, "La 4f": 1, "the rest": 1}, "shares_within_0.3_eV_of_the_conduction_band_bottom_percent": {"Np 5f": 58, "Np 6d": 12, "Tl 6p": 9, "La 5d": 8, "S 3p": 5, "La 4f": 2, "the rest": 5}, "shares_of_the_highest_filled_state_percent": {"Np 5f": 73, "S 3p": 16, "La 5d": 4, "Np 6d": 3, "La 4f": 1, "Tl 6p": 1, "the rest": 1}, "shares_of_the_lowest_empty_state_percent": {"Np 6d": 26, "La 5d": 18, "Tl 6p": 17, "Np 5f": 14, "S 3p": 10, "La 4f": 3, "Tl 6s": 1, "the rest": 12}}, "structure": {"cell": {"a": 7.211, "b": 12.481, "c": 7.755, "beta": 108.03}, "sites": [["Tl", "2a", 0, 0, 0], ["Tl", "4g", 0, 0.3341, 0], ["La", "2d", 0, 0.5, 0.5], ["Np", "4h", 0, 0.1667, 0.5], ["S", "4i", 0.2268, 0, 0.7032], ["S", "8j", 0.2391, 0.3294, 0.7054]], "relaxed_in": "r²SCAN+rVV10", "starting_structure": "a calculated one from the Alexandria database"}, "ground_state": {"method": "r²SCAN+rVV10", "program": "our DFT code", "energy_above_hull_meV_per_atom": 13, "magnetic_order": "antiferromagnetic"}, "notes_on_the_results": {"notes": ["Part of Tl 6p lies far down, among the s bands, which pull its lower mark down to −12.6 eV, and can pull its centre too, which comes out at −4.79 eV, so neither is given as a value.", "Part of La 5d lies far down, among the s bands, which pull its lower mark down to −12.1 eV, and can pull its centre too, which comes out at −4.14 eV, so neither is given as a value.", "Part of Np 6d lies far down, among the s bands, which pull its lower mark down to −12.8 eV, and can pull its centre too, which comes out at −4.66 eV, so neither is given as a value."]}, "run_times": {"this_property": ["Our DFT code, r²SCAN+rVV10 single point with density of states (24 atoms, 36 k-points, 280-point k-mesh for the density of states, spin-polarised): 6.7 min on 16 vCPUs (Intel Xeon)."]}}